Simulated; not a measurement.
{"formula": "AuSn", "space_group": "Fm-3m", "property": "Mössbauer parameters", "of": {"nucleus": "197Au"}, "method": {"name": "r²SCAN", "program": "dft", "known_error": "In our tests on ten salts, and no alloy, its splittings missed the measured ones by 0.4 mm/s on average, and by as much where they were small."}, "notes": ["The parameters are for atoms at rest. They are calculated with harder PAW data than usual. Velocities are for the γ ray of 77.3 keV.", "The line was fitted to shifts from −1.47 to +2.45 mm/s, so one outside that range may be further off.", "The values leave out spin–orbit coupling."], "values": {"sites": {"Au": {"isomer_shift_mm_per_s": null, "quadrupole_splitting_mm_per_s": 0}}}, "structure": {"cell": {"a": 5.692}, "sites": [["Au", "4a", 0, 0, 0], ["Sn", "4b", 0.5, 0.5, 0.5]], "relaxed_in": "r²SCAN", "starting_structure": "a calculated one from the Open Quantum Materials Database"}, "ground_state": {"method": "r²SCAN", "program": "dft", "energy_above_hull_meV_per_atom": 43, "magnetic_order": "none"}, "notes_on_the_results": {"notes": ["At Au the isomer shift comes out as +5.24 mm/s.", "By Löwdin's projections, Au's d orbitals hold 9.62 electrons. These counts move charge from anions to cations, so they compare only between sites with like neighbours, and to about 0.03 electron.", "The isomer shift is against a source in Pt, from the density at the nucleus by a straight line that is fitted to the measured shifts of 12 sites. It misses those by nearly a fifth of their range, so the shift isn't given as a value.", "The remaining notes are on the crystal's structure and ground state.", "The crystal lies 43 meV per atom above another structure of this formula, a measured one (COD 1510301) in space group P6_3/mmc."]}, "run_times": {"this_property": ["r²SCAN single point with electric field gradients, 2 runs (2 atoms, 800 eV cutoff): 13 s (20×20×20 k-mesh) and 23 s (28×28×28 k-mesh) on 4 vCPUs.", "r²SCAN single point (2 atoms, 17×17×17 k-mesh): 4 s on 4 vCPUs (AMD EPYC).", "Together these used 2.7 vCPU-minutes."]}}